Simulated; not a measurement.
{"formula": "TaCuAu2", "space_group": "P4mm", "property": "Bader charges", "method": {"name": "r²SCAN, with Bader's analysis of the density", "program": "our DFT code", "known_error": "In our tests on over 100 crystals, our DFT code's and VASP's mean charges of an element differed by 0.01 e in the median, and by about 0.3 e at most, in perchlorates, where our DFT code's match a calculation with all the electrons."}, "notes": ["Sites are numbered by element in the order of the structure's list, and are given only where an element's atoms differ by 0.05 e or more.", "A Bader charge is not an oxidation state: in a salt it's usually smaller, and in an alloy it also counts how the atoms share the space.", "Our own script averages the atoms' charges, and gives any maximum of the density on a bond between two like atoms of a non-metal or metalloid to those atoms.", "Electrons between the atoms, as in an electride, count as an atom's unless the density has a maximum there.", "The values leave out spin–orbit coupling."], "values": {"mean_charges_e": {"Ta": 1.0, "Cu": -0.2, "Au": -0.4}, "charges_of_unlike_sites_e": {"Au1": -0.27, "Au2": -0.53}, "mean_basin_volumes_Å3": {"Ta": 14.9, "Cu": 12.6, "Au": 18.4}}, "structure": {"cell": {"a": 2.88, "c": 7.745}, "sites": [["Ta", "1a", 0, 0, 0], ["Cu", "1b", 0.5, 0.5, 0.2325], ["Au", "1a", 0, 0, 0.456], ["Au", "1b", 0.5, 0.5, 0.7365]], "relaxed_in": "r²SCAN", "starting_structure": "a calculated one from the Alexandria database"}, "ground_state": {"method": "r²SCAN", "program": "our DFT code", "energy_above_hull_meV_per_atom": 88, "magnetic_order": "none"}, "run_times": {"this_property": ["Our DFT code, r²SCAN single point with Bader charges (4 atoms, 3,072 k-points): 27 s on 4 vCPUs (Intel Xeon)."]}}